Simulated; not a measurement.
{"material": "A free film of polar orthorhombic (Pca2₁) ZrO2 with (010) faces, 7 layers of cations thick, at its crystal's own lattice, bare", "series": ["A free film of polar orthorhombic (Pca2₁) ZrO2 with (010) faces, at its crystal's own lattice, bare. What changes is the thickness.", "A free film of a compound in the phase polar orthorhombic (Pca2₁) with (010) faces, 7 layers of cations thick, at its crystal's own lattice, bare. What changes is the compound.", "A free film of ZrO2 with faces that come from the fluorite cube's {100}, 7 layers of cations thick, at its crystal's own lattice, bare. What changes is the phase and its face."], "method": "Plane-wave PAW DFT in VASP 6.6.1, with static nuclei and a 600 eV cutoff, on a neutral periodic film of Zr14O28 with 14 Å of vacuum and a dipole correction. It was cut from the crystal's r²SCAN+rVV10 structure (indexed on a cell of 5.273, 5.062 and 5.085 Å at 90.0°, 90.0° and 90.0°), with a face of 5.085 × 5.273 Å at 90.0°. Energies are on a 2×2 k-mesh that is shifted off Γ. Levels are on a 2×2 one with Γ, which can miss a band's edge, and so are HSE06's energies, as differences from r²SCAN+rVV10's. One-shot HSE06 is HSE06's energy and levels on r²SCAN+rVV10's orbitals, without self-consistency. There is no vibrational energy, substrate or electrode. The learned potential PET-MAD, with an electrostatic term of ours, relaxed 375 arrangements of a face on 1 cut between the layers of cations, with the inside held, and then 27 whole films. It also relaxed 13 starts made from the forms that like films take at another thickness or strain, in a smaller cell or in a like compound. With steps from PET-MAD, r²SCAN+rVV10 relaxed 3 structures, and this is the lowest that keeps the phase. The others ended +0.03 and +0.12 eV from it. No larger cell was searched, and no other phase unless this film or a like one fell into it. Every atom was free, with no symmetry. The other functionals' values are single points on that structure and on its crystal's. By our own marks, a film keeps its phase if at most a twentieth of its middle layers' bonds break, as few are new, and as vectors they lie within 0.35 Å of the crystal's on average. A bond that moves by over 1.2 Å counts as broken.", "known_errors": ["r²SCAN+rVV10's bare surface energies, as means over Wulff shapes, against 17 measured on oxides, nearly all by calorimetry on powders: 28% off on average (our mark is 25%), and 7 are too large in size; the changes between them are 79% off (mark 50%), and 37 of 49 go the right way. This missed our marks. The measurements disagree too: monoclinic ZrO2 has 3.45 J/m² by its heat of solution (Radha et al., 2009), and 1.93 by that of adsorbing water (Drazin and Castro, 2015).", "r²SCAN+rVV10's shifts of the outer atoms, against 18 from diffraction on TiO2, Al2O3, MgO and ZnO: 64% off on average (our mark is 40%), and 12 are too large in size; 16 of 18 have the right sign. This missed our marks.", "The crystals' ionisation energies in HSE06, one-shot or self-consistent, against 9 from photoemission on oxides and GaN: 7% off on average (our mark is 10%), and 3 are too large in size; the changes between them are 71% off (mark 50%), and 24 of 27 go the right way. This missed our marks.", "A search with twice the effort, from another seed, found a lower form, by over 0.02 J/m², in 0 of 40 bare films that keep their phase. The largest gain was 0.00 J/m², or 0% of their mean surface energy.", "The records give the forms so found, but a film with no such start may have missed as much.", "In PBEsol, Quantum ESPRESSO's energies for each area differ from VASP's by 1.1% on average, in 82 of our bare films.", "On average over the 319 of our bare ZrO2 films that had both, one-shot HSE06 differs from self-consistent HSE06 by 0.2% in the energy for each area, +0.05 eV (+0.6%) in the ionisation energy and +0.12 eV (+2.4%) in the gap."], "thickness_at_the_crystal's_density_nm": 1.77, "r²SCAN+rVV10_phase": "Of the 56 bonds that its middle has as cut, it has broken 1, and it has made 0 new. As vectors they lie 0.15 Å from the crystal's. The coordination there is 6.6. So it keeps its phase.", "energies": {"about": "The film's energy over that of its crystal, for the area of its two faces, so it's their mean.", "surface_energy_J_per_m2": {"r²SCAN+rVV10": 2.139, "r²SCAN": 1.882, "PBEsol": 1.783, "LDA": 2.064, "one-shot HSE06": 1.768, "HSE06": 1.766, "spread_as_percent_of_the_main_value": 17}, "the_compound's_usual_phase": "monoclinic (P2₁/c)", "the_film's_energy_over_that_phase's_crystal_meV_per_cation": {"r²SCAN+rVV10": 546.1, "r²SCAN": 499.9, "PBEsol": 478.4, "LDA": 533.4, "one-shot HSE06": 485.1, "HSE06": 484.9}, "its_own_crystal's_part_of_that_meV_per_cation": {"r²SCAN+rVV10": 34.8, "r²SCAN": 50.0, "PBEsol": 52.3, "LDA": 40.1, "one-shot HSE06": 62.4, "HSE06": 62.7}}, "r²SCAN+rVV10_stress": {"about": "The film's stress beyond its crystal's, as the mean of its two faces. It's positive where a face would shrink, and x is along the cell's first axis.", "surface_stress_N_per_m": {"xx": 0.45, "yy": 3.53, "xy": 3.08}}, "r²SCAN+rVV10_polarisation": {"cations'_mean_shift_against_the_anions_along_x_y_and_the_normal_A": {"in_the_crystal": [-0.289, 0.0, 0.0], "in_the_film's_middle": [-0.266, 0.006, -0.013]}, "about_that_shift": "The film's is the crystal's, plus the mean change in each middle cation's offset from the centre of the 8 anions that are its nearest in the unstrained crystal. ", "that_shift_in_the_middle_along_the_crystal's_as_percent_of_it": 92}, "levels_eV": {"the_top's_vacuum_over_the_bottom's": {"r²SCAN+rVV10": 0.14, "r²SCAN": 0.14, "PBEsol": 0.16, "LDA": 0.14, "HSE06": 0.12}, "about_the_edges": "Against the vacuum beside each face. The film's own edges are its last filled and first empty levels, wherever in the film they lie. The crystal's edges are those of the bulk, placed by the mean potential at the middle layers' cations, so they leave out surface states and confinement.", "the_film's_own_edges": {"r²SCAN+rVV10": {"top": {"ionisation_energy": 7.35, "electron_affinity": 3.53}, "bottom": {"ionisation_energy": 7.22, "electron_affinity": 3.4}, "gap": 3.82}, "one-shot HSE06": {"top": {"ionisation_energy": 8.12, "electron_affinity": 3.08}, "bottom": {"ionisation_energy": 7.99, "electron_affinity": 2.95}, "gap": 5.03}, "HSE06": {"top": {"ionisation_energy": 8.07, "electron_affinity": 3.15}, "bottom": {"ionisation_energy": 7.95, "electron_affinity": 3.04}, "gap": 4.91}}, "the_crystal's_edges": {"r²SCAN+rVV10": {"top": {"ionisation_energy": 7.69, "electron_affinity": 3.31}, "bottom": {"ionisation_energy": 7.57, "electron_affinity": 3.18}, "gap": 4.38}, "one-shot HSE06": {"top": {"ionisation_energy": 8.44, "electron_affinity": 2.83}, "bottom": {"ionisation_energy": 8.31, "electron_affinity": 2.7}, "gap": 5.61}, "HSE06": {"top": {"ionisation_energy": 8.44, "electron_affinity": 2.93}, "bottom": {"ionisation_energy": 8.32, "electron_affinity": 2.81}, "gap": 5.51}}}, "r²SCAN+rVV10_structure": {"about": "Coordinations are Hoppe's effective ones, with their weighted bond lengths. An anion's charge is Bader's, with its hydrogens'. A face's anions are those down to 1.2 Å under its outer layer of cations.", "space_group_within_0.05_A": "P1", "its_cut_leaves_two_like_faces": false, "the_crystal": {"coordination": 6.8, "bond_A": 2.148, "bader_charge_e": 2.68, "anions": ["4 O on 3 cations at 2.12 Å, -1.33 e", "4 O on 4 cations at 2.19 Å, -1.35 e"]}, "layers_of_cations_from_the_top": {"coordination": [4.9, 6.3, 6.2, 6.8, 6.8, 6.8, 5.4], "bond_A": [2.072, 2.139, 2.129, 2.148, 2.153, 2.146, 2.088], "bader_charge_e": [2.6, 2.67, 2.67, 2.68, 2.68, 2.67, 2.58]}, "spacings_between_them_A": [2.664, 2.54, 2.697, 2.354, 2.712, 2.277], "their_changes_from_the_crystal's_percent": [-1.5, 7.7, -0.2, -0.2, 0.3, -3.4], "each_face's_anions_and_any_foreign_ones_inside": {"top": ["2 O on 2 cations at 2.05 Å, -1.27 e", "2 O on 3 cations at 2.12 Å, -1.34 e"], "bottom": ["2 O on 2 cations at 1.99 Å, -1.23 e", "2 O on 4 cations at 2.23 Å, -1.38 e"]}, "cell_A": [[5.085, 0.0, 0.0], [0.0, 5.273, 0.0], [0.0, 0.0, 31.2]], "fractional_positions": {"O": "0.4055 0.2228 0.7761; 0.9244 0.7254 0.7702; 0.9075 0.2414 0.7184; 0.4526 0.7499 0.7127; 0.4258 0.2668 0.6934; 0.9791 0.7931 0.6848; 0.0037 0.2481 0.6272; 0.5072 0.8108 0.6242; 0.4995 0.3184 0.6152; 0.0349 0.7361 0.6029; 0.6291 0.1186 0.5467; 0.1156 0.3500 0.5445; 0.6129 0.6336 0.5247; 0.1286 0.8642 0.5219; 0.5155 0.2654 0.4602; 0.0140 0.2321 0.4593; 0.5150 0.7631 0.4474; 0.0134 0.7318 0.4465; 0.6352 0.1236 0.3849; 0.1365 0.3716 0.3848; 0.1285 0.8694 0.3599; 0.6283 0.6268 0.3598; 0.5127 0.2464 0.3016; 0.0125 0.2498 0.3016; 0.0007 0.7275 0.2825; 0.5009 0.7690 0.2825; 0.4168 0.3426 0.2239; 0.9169 0.1542 0.2239", "Zr": "0.6427 0.4667 0.7467; 0.1638 0.9750 0.7419; 0.7156 0.0602 0.6624; 0.2498 0.5588 0.6554; 0.2654 0.0357 0.5784; 0.7800 0.4794 0.5766; 0.7651 0.9697 0.4915; 0.2608 0.5323 0.4906; 0.2656 0.0317 0.4157; 0.7644 0.4639 0.4155; 0.2561 0.5411 0.3287; 0.7563 0.9552 0.3287; 0.7436 0.4333 0.2557; 0.2436 0.0633 0.2557"}}, "run_times": ["a crystal's r²SCAN+rVV10 relaxation in VASP, with steps from PET-MAD, 10 runs (12 to 24 atoms): 274 to 1,537 s each on 16 vCPUs (AMD EPYC, Intel Xeon).", "a search of the faces with the learned potential PET-MAD, 2 runs (42 atoms): 291 to 608 s each on 16 vCPUs (Intel Xeon).", "a film's r²SCAN+rVV10 relaxation in VASP, with steps from PET-MAD, 3 runs (42 atoms): 448 to 626 s each on 16 vCPUs (AMD EPYC).", "relaxations with the learned potential PET-MAD, 4 runs (42 atoms): 26 to 64 s each on 8 vCPUs (AMD EPYC, Intel Xeon).", "a film's single points in VASP, in r²SCAN+rVV10, r²SCAN, PBEsol and the LDA, with Bader's charges by critic2 (42 atoms): 779 s on 16 vCPUs (AMD EPYC).", "a film's one-shot HSE06 single point in VASP, after one in r²SCAN+rVV10 (42 atoms): 634 s on 16 vCPUs (AMD EPYC).", "a film's HSE06 single point in VASP, after one in r²SCAN+rVV10 (42 atoms): 2,243 s on 32 vCPUs (Intel Xeon).", "a crystal's single points in VASP, in r²SCAN+rVV10, r²SCAN, PBEsol and the LDA, with Bader's charges by critic2 (12 atoms): 230 s on 8 vCPUs (AMD EPYC).", "a crystal's one-shot HSE06 single point in VASP, after one in r²SCAN+rVV10, 3 runs (12 atoms): 86 to 197 s each on 8 vCPUs (AMD EPYC).", "a crystal's HSE06 single point in VASP, after one in r²SCAN+rVV10 (12 atoms): 710 s on 16 vCPUs (Intel Xeon).", "a crystal's single points in VASP, in r²SCAN+rVV10, r²SCAN, PBEsol and the LDA, with Bader's charges by critic2, 2 runs (12 atoms): 179 to 240 s each on 16 vCPUs (AMD EPYC).", "a crystal's HSE06 single point in VASP, after one in r²SCAN+rVV10, 2 runs (12 atoms): 1,148 to 1,197 s each on 32 vCPUs (AMD EPYC).", "a crystal's r²SCAN+rVV10 relaxation in VASP, with steps from PET-MAD, 2 runs (12 atoms): 330 to 446 s each on 8 vCPUs (Intel Xeon)."]}